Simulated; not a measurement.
{"material": "amorphous Ge₂₅As₂₂Se₅₃", "family": "selector and phase-change alloys", "design": {"base": "Se", "second": "As", "second_percent": 22, "third": "Ge", "third_percent": 25, "fourth": null, "fourth_percent": 0}, "nominal_atomic_percent": {"As": 22.0, "Ge": 25.0, "Se": 53.0}, "method": "One cell of this glass, which learned potentials quenched from the melt and DFT then relaxed. One cell's values scatter about the glass's. The melts were cooled under a load, which was chosen to bring six trial glasses near their measured densities. So fast a quench leaves more disorder than a real glass has, and the composition may really crystallise or unmix. VASP then calculated the cells in r²SCAN+rVV10 at one k-point, without spin. A cell counts as relaxed if no force is over 0.15 eV/Å. A learned potential proposes how the ions follow a strain or a field, and directions in which it slides are pinned. That can leave one cell's modulus a fifth too high. The moduli are Voigt's averages, an upper bound. Neighbours are counted within 0.4 Å of the sum of their covalent radii but not across four-membered rings, and their means are over the atoms. The mean bond length averages each kind of bond's median. The formation energy is from the elements' crystals and molecules, whose runs had their own cutoff and k-meshes, with no correction. The electrons' responses are plain r²SCAN's. The spectrum is of independent electrons on a finer mesh, with the empty bands raised by HSE06's shift. Tauc's line is fitted where α is 100,000 to 400,000 per cm. The index is at 1550 nm, from that spectrum alone. The index leaves out the defects' absorption, below the Tauc gap or under 0.25 eV in r²SCAN. A nearly gapless cell's index can be a fifth from the others'.", "check_against_measurements": {"summary": "Against measurements on chalcogenide films and glasses, this method's mean error, and its root-mean-square error in a change, were: density 3% low and 4% (32 cases, and 1 with no value); Young's modulus 14% low and 20% (32 cases); index 7% high and 11% (18 cases); dielectric constant κ 4% high and 24% (8 cases, and 2 with no value); Tauc gap 22% low and 29% (27 cases). Over amorphous materials of all sorts, they were 1% high and 2% for 50 bond lengths, and 1% high and 13% for 53 coordination numbers. Between like materials the Tauc gap did no better than predicting no change. There were too few cases to judge dielectric constant κ. No formation energy or thermal conductivity was compared.", "properties": {"density": {"bar": "met", "least_change_taken_as_resolved": "10%"}, "Young's modulus": {"bar": "missed, with an error in a change of 20%, against a bar of 13% and 44% for predicting no change", "least_change_taken_as_resolved": "22%"}, "refractive index": {"bar": "missed, with an error in a change of 11%, against a bar of 3.5% and 22% for predicting no change", "least_change_taken_as_resolved": "13%"}, "mean bond length": {"bar": "missed, with an error in a change of 2.7% among films, against a bar of 2% and 22% for predicting no change", "least_change_taken_as_resolved": "4%"}, "mean coordination number": {"bar": "missed, with an error in a change of 13% (15% among films), against a bar of 10% and 69% for predicting no change", "least_change_taken_as_resolved": "17%"}}, "failed": {"Tauc gap, between like materials": "an error in a change of 29%, against a bar of 9% and 24% for predicting no change"}}, "atoms_in_the_cell": {"As": 22, "Ge": 25, "Se": 53}, "density_g_per_cm3": 4.423, "youngs_modulus_gpa": 21.012, "mean_coordination": 2.74, "mean_bond_length_angstrom": 2.42, "formation_energy_ev_per_atom": -0.111, "static_dielectric_constant": 11.943, "refractive_index": 2.869, "tauc_gap_ev": 1.277, "bulk_modulus_gpa": 14.614, "shear_modulus_gpa": 8.336, "electronic_dielectric_constant": 7.775, "hse06_gap_between_levels_at_gamma_ev": 1.188, "failures": [], "structure_from_the_learned_potential": {"cubic_cell_side_angstrom": 14.242, "positions_angstrom": {"As": [[11.763, 8.556, 13.871], [10.289, 5.353, 13.167], [0.777, 3.52, 10.592], [10.481, 5.88, 7.869], [3.992, 1.51, 3.298], [0.709, 5.61, 12.067], [8.289, 6.676, 13.852], [10.856, 10.861, 5.342], [4.957, 1.034, 5.604], [6.71, 3.662, 7.73], [6.615, 12.156, 5.264], [11.941, 5.542, 0.784], [7.244, 12.939, 14.088], [14.114, 7.088, 4.25], [11.739, 11.345, 3.034], [9.429, 12.799, 5.749], [8.943, 0.479, 13.631], [1.648, 9.703, 9.963], [3.285, 2.024, 8.51], [13.602, 10.575, 10.367], [7.048, 5.567, 1.45], [4.486, 3.207, 6.665]], "Ge": [[10.464, 1.419, 6.912], [7.069, 9.775, 4.789], [0.715, 10.298, 2.067], [0.714, 4.209, 14.15], [9.967, 0.429, 11.381], [13.382, 13.722, 5.607], [10.018, 3.995, 6.377], [13.645, 3.237, 5.349], [0.599, 13.033, 8.238], [13.325, 1.622, 10.15], [13.575, 9.916, 12.773], [6.422, 9.248, 8.183], [4.038, 10.405, 3.105], [11.249, 12.216, 13.519], [6.699, 11.683, 7.669], [6.605, 13.468, 10.75], [10.486, 4.882, 2.632], [13.495, 7.588, 8.122], [1.938, 4.402, 3.333], [5.187, 10.261, 11.387], [7.607, 6.25, 9.963], [2.875, 3.202, 11.856], [6.355, 1.359, 2.685], [3.211, 10.437, 13.718], [7.666, 3.139, 1.483]], "Se": [[1.48, 5.655, 5.34], [4.595, 2.238, 10.59], [0.642, 14.068, 10.409], [10.803, 14.096, 0.713], [9.346, 9.072, 4.753], [12.685, 2.093, 7.983], [1.291, 8.907, 13.77], [11.682, 2.01, 11.806], [12.83, 3.339, 0.515], [13.823, 12.481, 3.618], [12.708, 9.193, 2.618], [5.633, 14.195, 12.832], [6.92, 13.327, 2.147], [8.174, 0.885, 9.941], [8.707, 6.42, 2.945], [5.869, 8.205, 6.145], [3.336, 11.758, 11.758], [4.124, 11.853, 4.954], [1.477, 5.833, 1.488], [1.292, 0.17, 6.398], [10.711, 12.475, 11.18], [4.244, 3.881, 3.153], [2.277, 8.797, 3.307], [2.192, 2.302, 13.924], [8.378, 8.404, 9.312], [9.427, 4.747, 9.728], [6.164, 9.43, 2.608], [11.17, 7.234, 11.921], [1.427, 7.527, 8.972], [1.822, 3.971, 8.532], [10.065, 10.246, 14.11], [0.652, 2.452, 3.368], [5.196, 13.193, 8.861], [2.036, 11.155, 8.05], [12.793, 5.351, 8.335], [11.683, 5.04, 4.699], [9.706, 2.657, 2.601], [4.632, 8.747, 9.654], [3.365, 11.902, 1.31], [5.102, 9.043, 13.429], [7.225, 1.442, 4.884], [6.777, 5.837, 12.154], [7.798, 4.849, 5.916], [13.572, 12.05, 13.84], [12.607, 12.564, 7.532], [7.381, 11.236, 11.125], [9.022, 11.999, 7.969], [12.078, 9.125, 9.276], [8.067, 2.669, 13.411], [3.093, 5.575, 12.036], [13.386, 8.541, 5.935], [5.671, 5.558, 8.771], [11.928, 1.26, 4.844]]}}, "structure_relaxed_by_dft": {"cubic_cell_side_angstrom": 14.214, "positions_angstrom": {"As": [[11.731, 8.335, 13.686], [10.136, 5.188, 13.139], [0.712, 3.358, 10.607], [10.491, 5.946, 7.747], [4.05, 1.486, 3.364], [0.617, 5.425, 12.08], [8.308, 6.764, 13.799], [10.842, 10.492, 5.47], [5.018, 1.018, 5.658], [6.768, 3.691, 7.639], [6.981, 12.145, 5.292], [11.865, 5.528, 0.716], [7.651, 13.193, 14.052], [0.36, 7.377, 4.204], [11.627, 11.074, 3.11], [9.486, 12.527, 5.826], [9.085, 1.006, 14.046], [1.655, 9.776, 9.916], [3.296, 2.003, 8.481], [13.538, 10.549, 10.322], [6.904, 5.76, 1.362], [4.494, 3.232, 6.65]], "Ge": [[10.422, 1.518, 6.888], [7.056, 9.734, 4.816], [0.641, 10.103, 1.881], [0.605, 4.026, 14.19], [9.86, 0.547, 11.772], [13.254, 13.714, 5.481], [10.02, 4.081, 6.232], [13.504, 3.202, 5.241], [0.542, 13.052, 8.13], [13.158, 1.568, 10.073], [13.536, 9.739, 12.665], [6.455, 9.285, 8.154], [4.01, 10.456, 3.254], [11.201, 12.058, 13.62], [6.873, 11.692, 7.706], [6.666, 13.446, 10.8], [10.345, 5.063, 2.582], [13.611, 7.677, 7.995], [1.942, 4.353, 3.362], [5.241, 10.28, 11.395], [7.673, 6.323, 9.861], [2.81, 3.031, 11.874], [6.416, 1.49, 2.689], [3.207, 10.397, 13.735], [7.459, 3.339, 1.31]], "Se": [[1.575, 5.612, 5.375], [4.565, 2.138, 10.591], [0.569, 14.032, 10.325], [10.774, 13.634, 1.01], [9.245, 8.781, 5.082], [12.584, 2.32, 7.958], [1.289, 8.793, 13.788], [11.675, 2.11, 11.796], [12.687, 3.26, 0.672], [13.734, 12.239, 3.696], [12.682, 8.946, 2.553], [5.687, 14.001, 12.883], [6.895, 13.44, 2.071], [8.22, 0.918, 10.084], [8.561, 6.629, 2.852], [5.729, 8.265, 6.154], [3.343, 11.746, 11.793], [4.018, 11.859, 5.024], [1.452, 5.713, 1.462], [1.183, 0.236, 6.287], [10.665, 12.587, 11.345], [4.258, 3.865, 3.205], [2.403, 8.536, 3.048], [2.073, 2.124, 13.942], [8.475, 8.408, 9.076], [9.464, 4.761, 9.59], [6.104, 9.463, 2.626], [11.134, 6.95, 11.767], [1.457, 7.531, 9.088], [1.791, 3.919, 8.584], [10.018, 9.994, 13.889], [0.676, 2.377, 3.37], [5.299, 13.169, 8.868], [1.991, 11.193, 7.937], [12.843, 5.452, 8.062], [11.65, 5.143, 4.582], [9.551, 2.868, 2.455], [4.672, 8.801, 9.633], [3.231, 11.825, 1.396], [5.041, 8.963, 13.394], [7.3, 1.431, 4.93], [6.747, 6.194, 12.024], [7.785, 4.969, 5.825], [13.561, 11.824, 13.783], [12.485, 12.674, 7.48], [7.454, 11.195, 11.157], [9.171, 12.022, 8.18], [12.087, 9.113, 9.118], [7.366, 2.855, 13.258], [3.007, 5.416, 12.021], [13.859, 8.836, 5.921], [5.709, 5.53, 8.756], [11.785, 1.263, 4.707]]}}, "run_times": ["melt and quench on a learned NEP in LAMMPS, and an anneal on PET-MAD-S 1.6, 6 runs (100 atoms): 1,054 to 1,286 s each on 4 vCPUs (AMD EPYC).", "r²SCAN+rVV10 relaxation in VASP, 6 runs (100 atoms): 457 to 1,302 s each on 16 vCPUs (AMD EPYC, Intel Xeon).", "r²SCAN response to a field in VASP, 4 runs (100 atoms): 1,257 to 2,899 s each on 16 vCPUs (AMD EPYC, Intel Xeon).", "r²SCAN+rVV10 force constants in VASP, 4 runs (100 atoms): 488 to 794 s each on 16 vCPUs (AMD EPYC).", "r²SCAN+rVV10 elastic constants in VASP, 5 runs (100 atoms): 843 to 1,632 s each on 16 vCPUs (AMD EPYC).", "HSE06 levels in VASP, 4 runs (100 atoms): 219 to 263 s each on 16 vCPUs (AMD EPYC, Intel Xeon).", "r²SCAN optical spectrum in VASP, 4 runs (100 atoms): 509 to 682 s each on 16 vCPUs (AMD EPYC).", "r²SCAN+rVV10 elastic constants in VASP, with no result: 329 s on 16 vCPUs (Intel Xeon)."]}